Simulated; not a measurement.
{"series": "Capture at the levels of Co_Zr in monoclinic ZrO₂", "what_changes": "the charge", "about": "These values are gathered from the members' own records, and the series may have further members that aren't given here. A pair of members is compared in the methods that have both. The methods disagree on it if two put it in opposite orders, each by more than any stated margin, and it's otherwise too close to tell if one is within that margin. Signs are counted likewise. A percentage is null where the mean size is within the margin. Agreement between methods doesn't show that they're right.", "quantities": [{"quantity": "the level above the valence band, in eV", "methods_and_checks": ["DFT, in supercells of 120 to 224 sites, with the screened hybrid HSE06, r²SCAN with 1/ε∞ of exact exchange (DD-r²SCAN), the middle-range hybrid HISS and plain r²SCAN. Each has its own band edges and its own curves, along the line between the two charges' minima. A small v is a vacancy. HSE06's levels passed their lab check, missing 55 measured ones, mostly in Si, Ge and GaN, by 0.13 eV on average (10% of the gap), while HISS's and r²SCAN's failed it. HSE06's differences within a host missed by 0.14 eV, nearly their own mean size, its only three in oxides were about 0.4 eV too shallow, and no gate oxide or silicon nitride was checked."], "members": [{"member": "(+2/+1)", "note": "Its own record has further notes. It's outside the gap in r²SCAN. The search for starts, in HSE06 or r²SCAN, met a state well under its own lowest Co_Zr(+2), at this charge or another, in which the host had rearranged further or another defect had formed. That state wasn't taken as a start. The search for starts, in HSE06 or r²SCAN, met a state well under its own lowest Co_Zr(+1), at this charge or another, in which the host had rearranged further or another defect had formed. That state wasn't taken as a start.", "DD-r²SCAN": 0.83, "r²SCAN": -0.15}, {"member": "(+1/0)", "note": "Its own record has further notes. The search for starts, in HSE06 or r²SCAN, met a state well under its own lowest Co_Zr(+1), at this charge or another, in which the host had rearranged further or another defect had formed. That state wasn't taken as a start.", "HSE06": 0.56, "DD-r²SCAN": 0.76}, {"member": "(0/-1)", "HSE06": 0.9, "DD-r²SCAN": 1.34, "HISS": 1.47}, {"member": "(-1/-2)", "HSE06": 2.08, "HISS": 2.32, "r²SCAN": 1.74}]}, {"quantity": "the mean of the two charges' relaxation energies, in eV", "methods_and_checks": ["DFT, in supercells of 120 to 224 sites, with the screened hybrid HSE06, r²SCAN with 1/ε∞ of exact exchange (DD-r²SCAN), the middle-range hybrid HISS and plain r²SCAN. Each has its own band edges and its own curves, along the line between the two charges' minima. A small v is a vacancy. These missed their lab check: 20 in HSE06, mostly in GaN, were too large by 0.17 eV on average (53% of their mean), as an offset and not a factor, though changes within a host were good to 28%."], "members": [{"member": "(+2/+1)", "note": "Its own record has further notes. HSE06's, DD-r²SCAN's and r²SCAN's rest on an extended curve. In DD-r²SCAN Co_Zr(+1) changes its electronic state on the way to the conduction band, probably as its remaining hole hops to the carrier's atom.", "HSE06": 1.11, "DD-r²SCAN": 1.2}, {"member": "(+1/0)", "note": "Its own record has further notes. HSE06's and DD-r²SCAN's rest on an extended curve.", "HSE06": 1.02, "DD-r²SCAN": 0.98}, {"member": "(0/-1)", "note": "HSE06's and DD-r²SCAN's rest on an extended curve.", "HSE06": 1.19, "DD-r²SCAN": 1.3, "HISS": 1.45}, {"member": "(-1/-2)", "HSE06": 0.98, "DD-r²SCAN": 1.02, "HISS": 1.1, "r²SCAN": 0.82}]}, {"quantity": "the classical barrier to capturing an electron, in eV, where the level is in the gap and the curves give one under 2.5", "methods_and_checks": ["DFT, in supercells of 120 to 224 sites, with the screened hybrid HSE06, r²SCAN with 1/ε∞ of exact exchange (DD-r²SCAN), the middle-range hybrid HISS and plain r²SCAN. Each has its own band edges and its own curves, along the line between the two charges' minima. A small v is a vacancy. These missed their lab check: half of 16 in HSE06 were 0.12 to 2.3 eV where the measured activation energy is under 0.09, so a high one doesn't show that the real capture is slow."], "members": [{"member": "(+2/+1)", "note": "Its own record has further notes. HSE06's is over 2.5."}, {"member": "(+1/0)", "note": "Its own record has further notes. HSE06's rests on an extended curve."}, {"member": "(0/-1)", "note": "HSE06's, DD-r²SCAN's and HISS's rest on an extended curve."}, {"member": "(-1/-2)", "note": "r²SCAN's rests on an extended curve."}]}, {"quantity": "the classical barrier to capturing a hole, in eV, where the level is in the gap and the curves give one under 2.5", "methods_and_checks": ["DFT, in supercells of 120 to 224 sites, with the screened hybrid HSE06, r²SCAN with 1/ε∞ of exact exchange (DD-r²SCAN), the middle-range hybrid HISS and plain r²SCAN. Each has its own band edges and its own curves, along the line between the two charges' minima. A small v is a vacancy. These missed their lab check: half of 16 in HSE06 were 0.12 to 2.3 eV where the measured activation energy is under 0.09, so a high one doesn't show that the real capture is slow."], "members": [{"member": "(+2/+1)", "note": "Its own record has further notes. DD-r²SCAN's rests on an extended curve.", "DD-r²SCAN": 0.02}, {"member": "(+1/0)", "note": "Its own record has further notes. HSE06's and DD-r²SCAN's rest on an extended curve.", "HSE06": 0.04, "DD-r²SCAN": 0.0}, {"member": "(0/-1)", "note": "HSE06's and DD-r²SCAN's rest on an extended curve.", "HSE06": 0.01, "DD-r²SCAN": 0.0, "HISS": 0.0}, {"member": "(-1/-2)", "note": "HSE06's, DD-r²SCAN's, HISS's and r²SCAN's rest on an extended curve."}]}]}